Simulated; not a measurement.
{"formula": "C11H17N3O4S", "space_group": "P-1", "property": "relaxed structure and formation energy", "method": {"name": "r²SCAN+rVV10", "program": "dft", "known_error": "On molecular and organic crystals with hydrogen in our tests, none with a Hubbard U, it put 14 formation energies 0.1 eV per atom below their measured enthalpies, and made volumes 5% too small, on average. Its competing phases and elements may have used any of our builds. Put on one zero, their energies agreed within 0.13 meV per atom in nine of ten, but about one magnetic run in fifty ended in another state."}, "notes": ["The hull is built from a list of measured and predicted phases of these elements, in the same method. Most of those were relaxed by a learned potential and then loosely by DFT, which in a few left the potential's cell as it was.", "The formation energy leaves out zero-point energy, which matters with so much hydrogen, and in our tests those of compounds rich in N–H bonds lay 0.06 to 0.19 eV per atom below their measured enthalpies.", "The cohesive energy is relative to free atoms, and not to free molecules.", "An organic compound can lie far above the hull and still keep, since its bonds change only over high barriers.", "The groups are judged by their atoms' distances, and leave out bonds to metals.", "A label such as C1 counts that element's sites, in the structure's order.", "The formation energy is relative to graphite, H₂ molecules, O₂ molecules, N₂ molecules and orthorhombic S₈.", "Our list of phases has no other structure of this formula, so none was compared.", "In a crystal of molecules, the gap in r²SCAN+rVV10 was typically 35 to 45% narrower than by G₀W₀ in our tests."], "structure": {"cell": {"a": 7.193, "b": 9.528, "c": 10.816, "alpha": 73.64, "beta": 72.39, "gamma": 70.26}, "sites": [["C", "2i", 0.0352, 0.1132, 0.2546], ["C", "2i", 0.0553, 0.2312, 0.5616], ["C", "2i", 0.142, 0.1787, 0.1255], ["C", "2i", 0.1584, 0.3259, 0.1048], ["C", "2i", 0.2267, 0.6063, 0.0647], ["C", "2i", 0.2275, 0.0959, 0.0239], ["C", "2i", 0.2683, 0.389, 0.9843], ["C", "2i", 0.3327, 0.1603, 0.9026], ["C", "2i", 0.3564, 0.306, 0.8824], ["C", "2i", 0.3678, 0.4877, 0.681], ["C", "2i", 0.3906, 0.9453, 0.8127], ["H", "2i", 0.0574, 0.8113, 0.6766], ["H", "2i", 0.0614, 0.6338, 0.0961], ["H", "2i", 0.115, 0.5619, 0.3967], ["H", "2i", 0.0934, 0.3864, 0.1856], ["H", "2i", 0.1816, 0.0057, 0.5429], ["H", "2i", 0.2069, 0.716, 0.3002], ["H", "2i", 0.2099, 0.9831, 0.042], ["H", "2i", 0.2293, 0.952, 0.8387], ["H", "2i", 0.4842, 0.8082, 0.5019], ["H", "2i", 0.2731, 0.7108, 0.0269], ["H", "2i", 0.2829, 0.5802, 0.7339], ["H", "2i", 0.2959, 0.5387, 0.1474], ["H", "2i", 0.2663, 0.453, 0.645], ["H", "2i", 0.3993, 0.8556, 0.3778], ["H", "2i", 0.4655, 0.8633, 0.8883], ["H", "2i", 0.4635, 0.9116, 0.7175], ["H", "2i", 0.4834, 0.5241, 0.5983], ["O", "2i", 0.3007, 0.5274, 0.9576], ["O", "2i", 0.3563, 0.845, 0.4734], ["O", "2i", 0.4175, 0.0917, 0.797], ["O", "2i", 0.4743, 0.3598, 0.7654], ["N", "2i", 0.0481, 0.9701, 0.2848], ["N", "2i", 0.0715, 0.0807, 0.5987], ["N", "2i", 0.0938, 0.6766, 0.3673], ["S", "2i", 0.2243, 0.2951, 0.4273]], "relaxed_in": "r²SCAN+rVV10", "before_relaxation": {"source": "a measured one from the Crystallography Open Database", "space_group": "P-1", "cell": {"a": 7.428, "b": 9.652, "c": 11.102, "alpha": 73.29, "beta": 70.89, "gamma": 70.49}, "sites": [["C", "2i", 0.0376, 0.1062, 0.2516], ["C", "2i", 0.0495, 0.2333, 0.5607], ["C", "2i", 0.1442, 0.1724, 0.1245], ["C", "2i", 0.163, 0.3167, 0.1044], ["C", "2i", 0.2267, 0.5985, 0.0627], ["C", "2i", 0.2278, 0.0934, 0.0233], ["C", "2i", 0.2683, 0.3808, 0.9859], ["C", "2i", 0.33, 0.1583, 0.9044], ["C", "2i", 0.3541, 0.3014, 0.8851], ["C", "2i", 0.3611, 0.4752, 0.6852], ["C", "2i", 0.3925, 0.9471, 0.8124], ["H", "2i", 0.046, 0.829, 0.689], ["H", "2i", 0.075, 0.618, 0.1], ["H", "2i", 0.109, 0.582, 0.401], ["H", "2i", 0.113, 0.365, 0.175], ["H", "2i", 0.165, 0.025, 0.555], ["H", "2i", 0.199, 0.718, 0.301], ["H", "2i", 0.211, 0.994, 0.04], ["H", "2i", 0.247, 0.949, 0.839], ["H", "2i", 0.25, 0.833, 0.533], ["H", "2i", 0.28, 0.692, 0.025], ["H", "2i", 0.281, 0.554, 0.73], ["H", "2i", 0.283, 0.538, 0.141], ["H", "2i", 0.29, 0.425, 0.658], ["H", "2i", 0.419, 0.808, 0.417], ["H", "2i", 0.44, 0.875, 0.888], ["H", "2i", 0.45, 0.925, 0.72], ["H", "2i", 0.456, 0.512, 0.612], ["O", "2i", 0.2992, 0.5191, 0.9585], ["O", "2i", 0.3658, 0.8486, 0.4806], ["O", "2i", 0.4153, 0.0923, 0.7983], ["O", "2i", 0.4685, 0.3582, 0.7688], ["N", "2i", 0.0518, 0.9656, 0.282], ["N", "2i", 0.0663, 0.0853, 0.6003], ["N", "2i", 0.1005, 0.6768, 0.3706], ["S", "2i", 0.2139, 0.2968, 0.4275]]}}, "values": {"formation_energy_eV_per_atom": -0.254, "energy_above_hull_meV_per_atom": 241, "cohesive_energy_eV_per_atom": 4.51, "band_gap_eV": 2.65, "gap_is_direct": false, "least_direct_gap_eV": 2.69, "density_g_per_cm3": 1.46, "volume_Å3_per_atom": 9.05, "magnetic_order": "none", "covalent_groups_of_non_metals_per_formula_unit": {"C11H15N3O3S": 1, "H2O": 1}, "dimensions_of_bonding": 0, "is_polar": false, "nearest_neighbours_Å": {"H–O": 0.97, "H–N": 1.01, "C–H": 1.08, "C–N": 1.29, "C–O": 1.35, "C–C": 1.39, "C–S": 1.7}, "neighbours": {"C1": "1 H at 1.09 Å, 1 N at 1.29 Å and 1 C at 1.45 Å (N–C–C 120°)", "C2": "2 N at 1.33 and 1.35 Å (118° apart) and 1 S at 1.70 Å", "C3": "3 C (2 at 1.40 and 1 at 1.45 Å)", "C4 and C6": "1 H at 1.08 Å and 2 C at 1.39 to 1.40 Å (C–C–C 119 to 120°)", "C5, C10 and C11": "3 H at 1.09 to 1.10 Å and 1 O at 1.43 to 1.44 Å", "C7, C8 and C9": "1 O at 1.35 to 1.36 Å and 2 C at 1.39 to 1.40 Å", "H1, H2, H4, H7, H8, H10, H11, H12, H13, H15, H16 and H17": "1 C at 1.08 to 1.10 Å", "H3": "1 N at 1.02 Å, facing 1 S at 2.35 Å (N–H···S 168°)", "H5": "1 N at 1.04 Å, facing 1 O at 1.81 Å (N–H···O 168°)", "H6": "1 N at 1.01 Å, facing 1 O at 2.11 Å (N–H···O 138°)", "H9": "1 O at 0.98 Å, facing 1 S at 2.26 Å (O–H···S 175°)", "H14": "1 O at 0.97 Å, facing 1 O at 1.99 Å (O–H···O 153°)", "O1, O3 and O4": "2 C at 1.35 to 1.44 Å (115 to 117° apart)", "O2": "2 H at 0.97 and 0.98 Å (104° apart)", "N1": "1 C at 1.29 Å and 1 N at 1.36 Å (C–N–N 117°)", "N2": "1 H at 1.04 Å, 1 C at 1.35 Å and 1 N at 1.36 Å (C–N–N 118°)", "N3": "2 H at 1.01 and 1.02 Å (119° apart) and 1 C at 1.33 Å", "S": "1 C at 1.70 Å"}, "lowest_mixture_of_other_formulas": [{"formula": "(NH4)2S", "space_group": "Fm-3m", "share_of_atoms": 0.306, "formation_energy_eV_per_atom": -0.377, "structure_is_from": "OQMD"}, {"formula": "C", "share_of_atoms": 0.292}, {"formula": "(NH4)2CO3·H2O", "space_group": "Pnma", "share_of_atoms": 0.236, "formation_energy_eV_per_atom": -0.855, "structure_is_from": "OQMD"}, {"formula": "H2O", "space_group": "R-3", "share_of_atoms": 0.167, "formation_energy_eV_per_atom": -1.067, "structure_is_from": "the Materials Project"}], "energy_above_that_mixture_meV_per_atom": 241}, "measured": ["The calculation began from the structure of COD 2010447 (Acta Crystallographica C, 1995, doi:10.1107/S0108270193014015)."], "notes_on_the_results": {"notes": ["DFT reaches this structure both by itself and after a learned potential has taken the relaxation's first steps. No distortion of lower symmetry was looked for, except any that an order of spins or orbitals brings, so the crystal may be unstable against one.", "Its volume ends 6% smaller than in the measured structure from which it began. The calculation leaves out thermal and zero-point expansion.", "The strongest bonds, judged by their lengths, form separate C₁₁H₁₅O₃N₃S and H₂O groups, and the shortest contact between those is H–O at 1.81 Å. Between atoms other than H it is O–N at 2.83 Å.", "No moments survive from a start with parallel spins.", "The band gap is indirect, from the zone-boundary point k = (0.5, 0, 0.5) to the zone-boundary point k = (0.5, 0.5, 0.5). The least direct gap lies at the zone-boundary point k = (0.5, 0.5, 0.5). Here k is in the reciprocal axes of the conventional cell."]}, "run_times": {"relaxation_and_ground_state": ["The learned potential PET-MAD, first guess at the structure, which DFT may not use (72 atoms): 34 s on 4 vCPUs (Intel Xeon).", "r²SCAN+rVV10 single point, 2 runs (72 atoms, spin-polarised): 11 s (12 k-points) and 36 s (18 k-points) on 16 vCPUs.", "r²SCAN+rVV10 relaxation, 4 runs (72 atoms): from 11 s (18 k-points, 2 steps) to 38 s (12 k-points, 24 steps) on 16 vCPUs (AMD EPYC), summing to 1.8 min.", "r²SCAN+rVV10 single point with band energies, 3 runs (72 atoms, 18 k-points): from 10 s (bands at 15 k-points) to 89 s (bands at 78 k-points) on 16 vCPUs, summing to 1.9 min.", "Together these used 74 vCPU-minutes."]}}